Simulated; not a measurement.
{"formula": "C5H6N2OS", "space_group": "P2_1/c", "property": "orbital make-up of the electronic states", "method": {"name": "r²SCAN+rVV10, with Löwdin's projections of the states", "program": "our DFT code", "known_error": "In our tests on 61 crystals, our DFT code and VASP agreed within 0.05 eV on a centre and 1 point on a share nine times in ten, but another choice of orbitals often changes a share by 10 to 60% of itself, and typically moves a centre by 0.1 eV, or by 0.3 for an early metal's d and 0.7 for a metal's p."}, "notes": ["Our DFT code projects the states on free atoms' orbitals, made orthogonal by Löwdin's method, and our own script averages over energy, so counts and shares are approximate.", "A shell's centre is the mean energy of the middle 80% of its filled states, over all its element's atoms, and its marks are the means around their 10% and 90% points. Its count includes its share of the bonds, so a formally empty shell has one too.", "Energies are from the valence-band top, and states are counted down to −12 eV. A shell may have gaps between its marks, so its centre is a mean and needn't be a level. Weight in a distant band can pull a mark far out, and the centre too.", "The shares of the highest filled and the lowest empty state are means over any states that are degenerate with them. Those within 0.3 eV can differ, since a flatter band nearby can outweigh that state.", "The rest of the states lies in shells that aren't named, such as most elements' outer s, or in no orbital, as between the atoms.", "The remaining notes are on the crystal's structure and ground state.", "In a crystal of molecules, the gap in r²SCAN+rVV10 was typically 35 to 45% narrower than by G₀W₀ in our tests."], "caution": "Some of these results are doubtful; see the notes after them.", "structure": {"cell": {"a": 4.134, "b": 14.319, "c": 10.026, "beta": 89.93}, "sites": [["C", "4e", 0.0672, 0.2013, 0.1503], ["C", "4e", 0.1191, 0.1329, 0.6294], ["C", "4e", 0.1358, 0.6934, 0.4554], ["C", "4e", 0.2275, 0.7217, 0.0223], ["C", "4e", 0.267, 0.6029, 0.5045], ["H", "4e", 0.1458, 0.1419, 0.209], ["H", "4e", 0.1499, 0.5798, 0.0242], ["H", "4e", 0.1651, 0.5846, 0.602], ["H", "4e", 0.2151, 0.5469, 0.4343], ["H", "4e", 0.3475, 0.2156, 0.7696], ["H", "4e", 0.5284, 0.6071, 0.5189], ["O", "4e", 0.4193, 0.7164, 0.1166], ["N", "4e", 0.089, 0.6403, 0.9743], ["N", "4e", 0.1891, 0.2149, 0.6907], ["S", "4e", 0.2786, 0.0313, 0.6788]], "relaxed_in": "r²SCAN+rVV10", "starting_structure": "a measured one from the Crystallography Open Database"}, "values": {"filled_shells": {"C 2p": {"electrons_per_atom": 2.4, "centre_eV": -5.59, "lower_mark_eV": -9.4, "upper_mark_eV": -2.1}, "H 1s": {"electrons_per_atom": 0.6, "centre_eV": -5.91, "lower_mark_eV": -9.2, "upper_mark_eV": -3.5}, "O 2p": {"electrons_per_atom": 4.7, "centre_eV": -3.64, "lower_mark_eV": -7.3, "upper_mark_eV": -1.4}, "N 2p": {"electrons_per_atom": 3.4, "centre_eV": -6.43, "lower_mark_eV": -10.5, "upper_mark_eV": -1.6}, "S 3p": {"electrons_per_atom": 4.4, "centre_eV": -1.39, "lower_mark_eV": -4.9, "upper_mark_eV": -0.2}}, "shares_within_0.3_eV_of_the_valence_band_top_percent": {"S 3p": 62, "C 2p": 19, "N 2p": 13, "H 1s": 2, "O 2p": 2, "the rest": 1}, "shares_within_0.3_eV_of_the_conduction_band_bottom_percent": {"C 2p": 66, "N 2p": 15, "O 2p": 7, "S 3p": 4, "H 1s": 2, "the rest": 6}, "shares_of_the_highest_filled_state_percent": {"S 3p": 54, "C 2p": 25, "N 2p": 14, "O 2p": 3, "H 1s": 2, "the rest": 1}, "shares_of_the_lowest_empty_state_percent": {"C 2p": 67, "N 2p": 16, "O 2p": 6, "S 3p": 3, "H 1s": 2, "the rest": 7}}, "ground_state": {"method": "r²SCAN+rVV10", "program": "our DFT code", "energy_above_hull_meV_per_atom": 137, "magnetic_order": "none"}, "notes_on_the_results": {"notes": ["What a shell has below the lowest energy that is counted, as in the 2s bands of N, O and F, is left out, so its count can be short. That limit may run through a band here, so the marks and centres of N 2p may depend on it.", "The remaining notes are on the crystal's structure and ground state.", "Its volume ends 6% smaller than in the measured structure from which it began. The calculation leaves out thermal and zero-point expansion.", "Another structure of this formula, a measured one (COD 1511815) in space group P2_1/c too, made of separate C₅H₆ON₂S molecules whose atoms are bonded differently, lies 11 meV per atom below the crystal."]}, "run_times": {"this_property": ["Our DFT code, r²SCAN+rVV10 single point with density of states (60 atoms, 54 k-points, 336-point k-mesh for the density of states): 2.4 min on 16 vCPUs (Intel Xeon)."]}}